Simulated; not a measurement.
{"material": "amorphous Ta₂O₅ on monolayer MoSe₂", "family": "amorphous insulators on monolayer channels", "design": {"channel": "MoSe2", "host": "Ta", "guest": null, "share": 0.5, "nitrogen": 0}, "what": "one periodic stack of amorphous Ta₂O₅ and monolayer MoSe₂, with two interfaces", "formula": "Mo12Ta34H8O89Se24", "method": "A stack is periodic, with one perfect trigonal prismatic sheet of 12 formula units between the two faces of a film of the insulator. The film was melted and quenched alone by the learned potential PET-MAD, with every mass set to 25 u, and four hydrogens on each face, which extra anions balance (two H₂O in an oxide). Restraints kept it within 21 Å, the anions apart, and each hydrogen on an anion near its face. That potential, with D3's dispersion, laid the sheet on the film and set the stack's height. Then r²SCAN+rVV10 relaxed its atoms for up to about eight steps at Γ, and r²SCAN at one other k-point lined up the sheet and the film's middle by the potentials at their atoms. The insulator's edges are medians over 6 cells of the glass alone, which PET-MAD quenched and r²SCAN relaxed. They are from PBE0 with 1/ε∞ of exact exchange, in one snapshot of PET-MAD's zero-point and 300 K vibrations. The sheet is cut from the 2H crystal, as r²SCAN+rVV10 relaxes that. Its edges are the free sheet's in HSE06, each moved as spin–orbit coupling moves r²SCAN's. The code is our DFT code, but for the crystal, the spin–orbit shifts and the glass's ε∞, which are VASP's.", "check_against_measurements": {"summary": "This method failed its check, against 20 barriers for holes by photoemission on MoS₂ and WS₂ of one or more layers. A change of insulator was 1.31 eV off (root mean square), where 0.5 was allowed and predicting no change gives 1.28. The values were 1.0 eV off, and the worst, one each of TiO₂ and ZnO, 2.5 eV. Three changes of channel on silica were 0.95 eV off, against 0.57. Six conduction edges by internal photoemission were from 0.4 eV too low to 1.4 eV too high. These figures are from before hydrogen was tethered to the anions in the melt. The channel's gap, which the barrier for electrons subtracts, is unchecked, as are the density, the permittivity and the bonds.", "properties": {}}, "caveats": ["The barriers rest on the dipoles of the film's faces, which the potential and the assumed amount of hydrogen set, and the standard errors leave that out. The potential feels no long-range field, and nothing keeps a film unpolarised. So a stack's barriers are for the film's middle, between faces whose own can differ by 2 eV. An insulator that is grown on a sheet may meet it quite differently, and its screening of the sheet's gap isn't included.", "A stack has a gap if r²SCAN gives it over 0.3 eV at its one k-point. The others are averaged in, and the mean is unsound if they are the majority.", "By our own rule, a cell is partly crystallised if its cations' strongest Bragg peak is over half a perfect crystal's. Glassy ones have 0.15 to 0.4 of it, and some lie between.", "The hybrid's gaps of these glasses can miss those of real films by about 2 eV either way. Silica's is 9.9 eV against a measured 8.9 (Afanas'ev and Stesmans, 2000).", "The quick quench leaves defects in some films, such as molecules of water, or silicon with under four anions."], "this_stack": {"electron_barrier_ev": 0.1, "hole_barrier_ev": 3.781, "r2scan_gap_at_one_k_point_ev": 1.233}, "mean_of_all_stacks": {"electron_barrier_ev": 0.66, "hole_barrier_ev": 3.221, "percent_with_a_gap": 100.0}, "partly_crystallised": false, "strongest_bragg_peak_of_the_cations": 0.301, "closest_pair_across_without_hydrogen": {"atoms": "Se–O", "angstrom": 2.84}, "hydrogens_on_no_anion": 0, "oxygens_with_two_or_more_hydrogens": 1, "quench_ps": 13.8, "structure_from_learned_potential": {"lattice_angstrom": [[11.46, 0.0, 0.0], [-5.73, 9.924, 0.0], [0.0, 0.0, 26.646]], "sites_fractional": [["Mo", 0.1566, 0.6667, 0.0527], ["Se", 0.8239, 0.3338, 0.9905], ["Se", 0.8215, 0.333, 0.1152], ["Mo", 0.3232, 0.9997, 0.0529], ["Se", 0.9899, 0.6677, 0.9908], ["Se", 0.9893, 0.6661, 0.115], ["Mo", 0.1565, 0.1671, 0.0534], ["Se", 0.8211, 0.8317, 0.9926], ["Se", 0.8226, 0.8334, 0.1157], ["Mo", 0.323, 0.5002, 0.0529], ["Se", 0.9899, 0.1695, 0.9925], ["Se", 0.9899, 0.1677, 0.1153], ["Mo", 0.4888, 0.8326, 0.0526], ["Se", 0.1561, 0.4996, 0.9907], ["Se", 0.1573, 0.5013, 0.1151], ["Mo", 0.4892, 0.3324, 0.0524], ["Se", 0.1563, 0.9998, 0.9914], ["Se", 0.1567, 0.0003, 0.1155], ["Mo", 0.6549, 0.6655, 0.0539], ["Se", 0.3219, 0.3328, 0.9905], ["Se", 0.3237, 0.3339, 0.115], ["Mo", 0.8232, 0.0007, 0.0534], ["Se", 0.4899, 0.6661, 0.9908], ["Se", 0.4888, 0.6666, 0.1152], ["Mo", 0.6563, 0.1668, 0.0525], ["Se", 0.3225, 0.8332, 0.9904], ["Se", 0.3227, 0.8329, 0.1147], ["Mo", 0.8228, 0.4994, 0.0527], ["Se", 0.4891, 0.1657, 0.9903], ["Se", 0.4899, 0.1668, 0.1146], ["Mo", 0.9899, 0.8336, 0.0534], ["Se", 0.6563, 0.5009, 0.9909], ["Se", 0.6555, 0.4978, 0.1146], ["Mo", 0.9896, 0.3348, 0.0536], ["Se", 0.6573, 0.9997, 0.9906], ["Se", 0.6547, 0.9995, 0.1143], ["O", 0.4162, 0.6912, 0.7388], ["O", 0.2794, 0.9073, 0.5825], ["O", 0.6387, 0.6525, 0.7935], ["O", 0.1024, 0.9488, 0.4005], ["O", 0.9305, 0.7211, 0.4726], ["O", 0.8627, 0.0722, 0.4219], ["O", 0.3025, 0.5199, 0.3482], ["Ta", 0.5051, 0.1021, 0.7761], ["Ta", 0.3098, 0.7808, 0.5362], ["O", 0.1889, 0.9704, 0.8469], ["O", 0.6475, 0.8011, 0.5735], ["O", 0.5046, 0.504, 0.5624], ["O", 0.1898, 0.4673, 0.7093], ["O", 0.1405, 0.2619, 0.4065], ["Ta", 0.9586, 0.8664, 0.6246], ["O", 0.0348, 0.315, 0.6407], ["Ta", 0.0708, 0.2195, 0.8033], ["Ta", 0.562, 0.8009, 0.785], ["O", 0.4035, 0.2987, 0.4957], ["O", 0.1403, 0.4011, 0.8161], ["O", 0.8712, 0.9665, 0.6152], ["Ta", 0.746, 0.8088, 0.3348], ["O", 0.1842, 0.8016, 0.4233], ["O", 0.4782, 0.3919, 0.355], ["O", 0.5472, 0.4962, 0.7049], ["O", 0.9411, 0.7426, 0.5762], ["O", 0.4794, 0.501, 0.4331], ["O", 0.6208, 0.6316, 0.3122], ["O", 0.2032, 0.0096, 0.2956], ["Ta", 0.4725, 0.659, 0.5723], ["Ta", 0.744, 0.0057, 0.5811], ["Ta", 0.5906, 0.0992, 0.4833], ["O", 0.9785, 0.9797, 0.7941], ["Ta", 0.2402, 0.4228, 0.6461], ["Ta", 0.475, 0.3267, 0.4218], ["Ta", 0.8358, 0.4031, 0.4101], ["O", 0.6536, 0.062, 0.6245], ["O", 0.6631, 0.6411, 0.2064], ["O", 0.4115, 0.5755, 0.6375], ["Ta", 0.4833, 0.5623, 0.3666], ["O", 0.6323, 0.1741, 0.7242], ["Ta", 0.22, 0.1836, 0.5366], ["Ta", 0.1574, 0.082, 0.3434], ["O", 0.9691, 0.0059, 0.911], ["O", 0.822, 0.3167, 0.6648], ["O", 0.9116, 0.5821, 0.8353], ["Ta", 0.6362, 0.2044, 0.6545], ["O", 0.7263, 0.4991, 0.5345], ["O", 0.925, 0.4605, 0.5732], ["O", 0.5362, 0.9528, 0.7831], ["O", 0.1677, 0.6406, 0.7899], ["O", 0.678, 0.8182, 0.7281], ["O", 0.9045, 0.4834, 0.4725], ["O", 0.7949, 0.1043, 0.2251], ["O", 0.4904, 0.2687, 0.7667], ["O", 0.3822, 0.6689, 0.5125], ["Ta", 0.1309, 0.351, 0.3476], ["O", 0.861, 0.7657, 0.3702], ["O", 0.1198, 0.9326, 0.6647], ["O", 0.3652, 0.4447, 0.7796], ["O", 0.0256, 0.565, 0.7], ["O", 0.7328, 0.9877, 0.3291], ["O", 0.7725, 0.2189, 0.4539], ["O", 0.9817, 0.2533, 0.3038], ["Ta", 0.5519, 0.3682, 0.5557], ["O", 0.0756, 0.1526, 0.4924], ["Ta", 0.0003, 0.2343, 0.4527], ["O", 0.83, 0.741, 0.6701], ["Ta", 0.0238, 0.3725, 0.5714], ["O", 0.4748, 0.1439, 0.4396], ["Ta", 0.9965, 0.7491, 0.4093], ["O", 0.8843, 0.1727, 0.56], ["Ta", 0.281, 0.9949, 0.439], ["O", 0.1232, 0.6802, 0.5278], ["O", 0.0509, 0.7935, 0.7614], ["O", 0.2016, 0.3069, 0.5764], ["O", 0.9063, 0.4019, 0.7681], ["Ta", 0.8684, 0.9441, 0.8514], ["O", 0.418, 0.6767, 0.832], ["O", 0.6638, 0.3921, 0.4215], ["O", 0.9109, 0.1331, 0.8399], ["O", 0.749, 0.2534, 0.3598], ["O", 0.5721, 0.9934, 0.4162], ["O", 0.2973, 0.3026, 0.673], ["Ta", 0.9971, 0.605, 0.7671], ["O", 0.6857, 0.8855, 0.8422], ["Ta", 0.6936, 0.6588, 0.7222], ["O", 0.37, 0.2, 0.5823], ["O", 0.2166, 0.0263, 0.4947], ["O", 0.3254, 0.0032, 0.7577], ["O", 0.9999, 0.3661, 0.3983], ["O", 0.0414, 0.0941, 0.23], ["O", 0.9689, 0.0154, 0.3314], ["Ta", 0.153, 0.9732, 0.7837], ["Ta", 0.9223, 0.5964, 0.5296], ["Ta", 0.2778, 0.0324, 0.6218], ["O", 0.6432, 0.9937, 0.5218], ["O", 0.6274, 0.4426, 0.8644], ["O", 0.5903, 0.2202, 0.529], ["Ta", 0.7304, 0.0908, 0.3841], ["O", 0.6137, 0.3378, 0.6196], ["O", 0.1201, 0.0344, 0.5827], ["O", 0.5983, 0.7521, 0.3829], ["O", 0.5588, 0.1679, 0.8437], ["Ta", 0.9758, 0.3733, 0.7084], ["O", 0.7941, 0.8704, 0.2661], ["O", 0.3096, 0.1594, 0.3962], ["O", 0.4063, 0.7821, 0.5937], ["O", 0.165, 0.2012, 0.8644], ["Ta", 0.897, 0.0684, 0.2709], ["Ta", 0.3853, 0.3326, 0.7379], ["Ta", 0.2855, 0.5689, 0.7853], ["O", 0.4345, 0.0972, 0.6605], ["O", 0.2108, 0.2611, 0.3172], ["O", 0.9908, 0.2289, 0.7404], ["O", 0.211, 0.1744, 0.7655], ["O", 0.8248, 0.7567, 0.867], ["O", 0.3906, 0.9313, 0.4897], ["O", 0.1941, 0.5172, 0.5904], ["O", 0.7987, 0.5918, 0.7569], ["Ta", 0.7573, 0.5963, 0.8311], ["O", 0.934, 0.5742, 0.3781], ["O", 0.0553, 0.3737, 0.5009], ["H", 0.7209, 0.072, 0.2019], ["H", 0.7138, 0.728, 0.2228], ["H", 0.6232, 0.5807, 0.2344], ["H", 0.1074, 0.0681, 0.2392], ["H", 0.2264, 0.1666, 0.8631], ["H", 0.601, 0.348, 0.8596], ["H", 0.5893, 0.1233, 0.8664], ["H", 0.0545, 0.0916, 0.9011]]}, "structure_after_r2scan": {"lattice_angstrom": [[11.46, 0.0, 0.0], [-5.73, 9.924, 0.0], [0.0, 0.0, 26.646]], "sites_fractional": [["Mo", 0.1318, 0.689, 0.0533], ["Se", 0.7989, 0.356, 0.9908], ["Se", 0.7984, 0.3556, 0.1158], ["Mo", 0.3007, 0.0219, 0.0539], ["Se", 0.9649, 0.6894, 0.9909], ["Se", 0.9652, 0.6883, 0.1158], ["Mo", 0.1322, 0.1889, 0.0537], ["Se", 0.7949, 0.8518, 0.9928], ["Se", 0.7983, 0.8556, 0.1167], ["Mo", 0.298, 0.5218, 0.0534], ["Se", 0.9654, 0.1901, 0.9917], ["Se", 0.9657, 0.1895, 0.1159], ["Mo", 0.4642, 0.8545, 0.0532], ["Se", 0.1315, 0.5221, 0.9909], ["Se", 0.1317, 0.5225, 0.1158], ["Mo", 0.4653, 0.355, 0.0534], ["Se", 0.1344, 0.0215, 0.9924], ["Se", 0.1333, 0.0218, 0.1159], ["Mo", 0.6299, 0.6871, 0.0549], ["Se", 0.2981, 0.355, 0.9911], ["Se", 0.2991, 0.3559, 0.1159], ["Mo", 0.799, 0.0222, 0.0537], ["Se", 0.4651, 0.6878, 0.9912], ["Se", 0.4626, 0.6883, 0.116], ["Mo", 0.6323, 0.1895, 0.0532], ["Se", 0.2985, 0.8552, 0.9907], ["Se", 0.2985, 0.8544, 0.116], ["Mo", 0.7984, 0.522, 0.0534], ["Se", 0.4656, 0.1887, 0.9908], ["Se", 0.4664, 0.1895, 0.116], ["Mo", 0.9647, 0.855, 0.0539], ["Se", 0.6315, 0.5229, 0.9914], ["Se", 0.6317, 0.5201, 0.1161], ["Mo", 0.9651, 0.3559, 0.0536], ["Se", 0.6323, 0.0221, 0.991], ["Se", 0.6311, 0.022, 0.1152], ["O", 0.4235, 0.6813, 0.7374], ["O", 0.2962, 0.9082, 0.5846], ["O", 0.6503, 0.6437, 0.7929], ["O", 0.1035, 0.9472, 0.4056], ["O", 0.9415, 0.7155, 0.4733], ["O", 0.8658, 0.0623, 0.4229], ["O", 0.3095, 0.5092, 0.3476], ["Ta", 0.5157, 0.0927, 0.7778], ["Ta", 0.3207, 0.7799, 0.5374], ["O", 0.1902, 0.9611, 0.8485], ["O", 0.6572, 0.7973, 0.5732], ["O", 0.5135, 0.499, 0.5625], ["O", 0.2, 0.4593, 0.7083], ["O", 0.1376, 0.2434, 0.4037], ["Ta", 0.9691, 0.8623, 0.6255], ["O", 0.0451, 0.3137, 0.6389], ["Ta", 0.0725, 0.2053, 0.7993], ["Ta", 0.5703, 0.7899, 0.7841], ["O", 0.4102, 0.2935, 0.496], ["O", 0.1441, 0.3893, 0.8098], ["O", 0.8815, 0.9626, 0.6153], ["Ta", 0.7568, 0.8027, 0.3341], ["O", 0.1954, 0.8016, 0.421], ["O", 0.4837, 0.3813, 0.355], ["O", 0.5567, 0.4847, 0.7038], ["O", 0.9525, 0.7389, 0.5768], ["O", 0.4894, 0.496, 0.432], ["O", 0.6344, 0.6208, 0.3138], ["O", 0.2114, 0.993, 0.3051], ["Ta", 0.4814, 0.6555, 0.5725], ["Ta", 0.7552, 0.0021, 0.5809], ["Ta", 0.5975, 0.0933, 0.4829], ["O", 0.9858, 0.9739, 0.793], ["Ta", 0.2502, 0.4155, 0.6453], ["Ta", 0.484, 0.3219, 0.4213], ["Ta", 0.8455, 0.398, 0.4108], ["O", 0.6666, 0.0593, 0.6247], ["O", 0.5833, 0.6418, 0.21], ["O", 0.4208, 0.5689, 0.6377], ["Ta", 0.4917, 0.5559, 0.3653], ["O", 0.6432, 0.1625, 0.7249], ["Ta", 0.2311, 0.179, 0.536], ["Ta", 0.1566, 0.0734, 0.346], ["O", 0.9621, 0.008, 0.9123], ["O", 0.8309, 0.314, 0.6653], ["O", 0.9244, 0.5746, 0.8349], ["Ta", 0.6461, 0.1988, 0.656], ["O", 0.738, 0.4967, 0.5363], ["O", 0.94, 0.4577, 0.573], ["O", 0.5438, 0.9413, 0.7821], ["O", 0.1805, 0.6345, 0.7903], ["O", 0.6844, 0.8053, 0.727], ["O", 0.9111, 0.4753, 0.474], ["O", 0.7835, 0.0897, 0.2276], ["O", 0.4993, 0.2578, 0.7646], ["O", 0.3946, 0.6703, 0.5126], ["Ta", 0.1346, 0.3418, 0.3465], ["O", 0.8687, 0.757, 0.3714], ["O", 0.1298, 0.9307, 0.666], ["O", 0.3761, 0.4339, 0.7786], ["O", 0.0399, 0.56, 0.7004], ["O", 0.7374, 0.9798, 0.3293], ["O", 0.7805, 0.2123, 0.4541], ["O", 0.9806, 0.2395, 0.3057], ["Ta", 0.5626, 0.3638, 0.557], ["O", 0.0883, 0.1476, 0.491], ["Ta", 0.0052, 0.2247, 0.4531], ["O", 0.8431, 0.7368, 0.6708], ["Ta", 0.0382, 0.369, 0.5697], ["O", 0.4825, 0.139, 0.4384], ["Ta", 0.0059, 0.7456, 0.4097], ["O", 0.8962, 0.1665, 0.557], ["Ta", 0.2879, 0.9924, 0.4395], ["O", 0.1349, 0.6805, 0.5283], ["O", 0.06, 0.7862, 0.7619], ["O", 0.2099, 0.3014, 0.5757], ["O", 0.9153, 0.3947, 0.7676], ["Ta", 0.8746, 0.9379, 0.8514], ["O", 0.4279, 0.6636, 0.8304], ["O", 0.6738, 0.3882, 0.4221], ["O", 0.9124, 0.1244, 0.8348], ["O", 0.7563, 0.2485, 0.3608], ["O", 0.5793, 0.9884, 0.4164], ["O", 0.3055, 0.2934, 0.671], ["Ta", 0.0106, 0.5996, 0.7676], ["O", 0.6922, 0.8747, 0.8413], ["Ta", 0.7031, 0.6472, 0.722], ["O", 0.3807, 0.1972, 0.5827], ["O", 0.2275, 0.0193, 0.4972], ["O", 0.3349, 0.9941, 0.7613], ["O", 0.0076, 0.3578, 0.399], ["O", 0.0346, 0.0914, 0.2285], ["O", 0.9673, 0.9989, 0.3306], ["Ta", 0.1602, 0.966, 0.7852], ["Ta", 0.9323, 0.5923, 0.5302], ["Ta", 0.2884, 0.0316, 0.6235], ["O", 0.6493, 0.9898, 0.5228], ["O", 0.6413, 0.4382, 0.8649], ["O", 0.5977, 0.2178, 0.5274], ["Ta", 0.7376, 0.0848, 0.384], ["O", 0.624, 0.3333, 0.6199], ["O", 0.1318, 0.0316, 0.5836], ["O", 0.605, 0.7463, 0.3806], ["O", 0.5741, 0.1626, 0.8441], ["Ta", 0.985, 0.3674, 0.7083], ["O", 0.7942, 0.8597, 0.2654], ["O", 0.3127, 0.1556, 0.3987], ["O", 0.4163, 0.7767, 0.595], ["O", 0.1647, 0.1929, 0.8608], ["Ta", 0.8922, 0.0586, 0.2702], ["Ta", 0.3944, 0.3218, 0.7363], ["Ta", 0.2943, 0.5576, 0.7837], ["O", 0.4446, 0.0998, 0.6628], ["O", 0.2127, 0.2498, 0.3163], ["O", 0.9978, 0.2172, 0.7352], ["O", 0.2193, 0.1642, 0.7631], ["O", 0.8405, 0.7545, 0.8654], ["O", 0.4002, 0.9287, 0.49], ["O", 0.2092, 0.5137, 0.5876], ["O", 0.8098, 0.5829, 0.757], ["Ta", 0.7712, 0.5909, 0.8316], ["O", 0.946, 0.5687, 0.3797], ["O", 0.069, 0.3702, 0.4991], ["H", 0.711, 0.0738, 0.2052], ["H", 0.6649, 0.7257, 0.2176], ["H", 0.5854, 0.58, 0.2339], ["H", 0.0968, 0.064, 0.2164], ["H", 0.2451, 0.1875, 0.8659], ["H", 0.6189, 0.3442, 0.8623], ["H", 0.6144, 0.1263, 0.8665], ["H", 0.0508, 0.0888, 0.9041]]}, "definitions": "The barrier for holes is the channel's valence edge less the insulator's, and that for electrons is the insulator's conduction edge less the channel's. By our own rule, the glass's valence edge passes over one filled level for every 20 anions, which in oxides usually puts it 0.2 to 0.7 eV under the highest, and with nitrogen can put it further. Its conduction edge passes over up to as many empty levels that are spread over fewer than ten atoms.", "run_times": ["r²SCAN and HSE06 on the channel in our DFT code, 2 runs (3 to 12 atoms): 10 to 58 s each on 16 vCPUs (AMD EPYC).", "melt, quench and vibrations of the glass with PET-MAD, 6 runs (98 atoms): 900 to 1,981 s each on 4 vCPUs (AMD EPYC, Intel Xeon).", "r²SCAN relaxation of the glass in our DFT code, 6 runs (98 atoms): 135 to 507 s each on 16 vCPUs (AMD EPYC, Intel Xeon).", "levels of the glass in our DFT code, once with HSE06 and twice with dielectric-dependent PBE0, 6 runs (98 atoms): 205 to 414 s each on 16 vCPUs (AMD EPYC).", "melt and quench of the film with PET-MAD, 16 runs (131 atoms): 1,099 to 2,170 s each on 4 vCPUs (AMD EPYC, Intel Xeon).", "relaxation of the sheet on the film with PET-MAD and D3, 16 runs (167 atoms): 329 to 909 s each on 4 vCPUs (AMD EPYC, Intel Xeon).", "r²SCAN+rVV10 relaxation of the stack in our DFT code, 16 runs (167 atoms): 90 to 178 s each on 16 vCPUs (AMD EPYC)."]}